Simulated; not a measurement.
{"series": "Guests in place of Al at 0.0 and 5.5 Å in γ-TiAl(110)", "what_changes": "the guest", "about": "These values are gathered from the members' own records, and the series may have further members that aren't given here. A pair of members is compared in the methods that have both. The methods disagree on it if two put it in opposite orders, each by more than any stated margin, and it's otherwise too close to tell if one is within that margin. Signs are counted likewise. A percentage is null where the mean size is within the margin. Agreement between methods doesn't show that they're right.", "quantities": [{"quantity": "the formation energy at the inner site, in eV", "methods_and_checks": ["Plane-wave PAW DFT in VASP 6.6.1, with its usual datasets at 450 eV. rev-vdW-DF2 made the structures, from the proposals of the learned potential PET-MAD. RPBE, BEEF-vdW and r²SCAN+rVV10 are single points on those, with all lengths scaled to each one's own lattice. The face is an ideal one, in a small cell with no other defect, and energies are electronic unless they say otherwise. The outer site is that element's outermost, and the inner one the deepest that was calculated on the same sublattice, each with its depth under the face's outermost atoms. B, C, N, O, P, S, the halogens, Ga, As, In and Sb are counted from their hydrides less H2, H from H2, Mn from its free atom, and the rest from their solids. Our check against measurements, mostly quoted ones, had only lone atoms in pure metals, with no halogen and only two on a lattice site. It added the interstitials' zero-point energies. For the deepest H's energy against the enthalpy of solution in the bulk, in 14 cases (H), rev-vdW-DF2 was off by a mean 0.11 eV (24% of their mean size), and by 21% in the changes between them, which met our mark. The first figure is 42% in RPBE, 52% in BEEF-vdW and 23% in r²SCAN+rVV10. For the face's state against the deepest, beside the enthalpy of segregation, in 15 cases (C, S, Si and H), rev-vdW-DF2 was off by a mean 0.29 eV (23% of their mean size), and by 56% in the changes between them, which missed our mark. The first figure is 25% in RPBE, 25% in BEEF-vdW and 30% in r²SCAN+rVV10. Those on a lattice site were off by 0.70 eV (50%) and 0.75 eV (79%), against measurements that we had marked beforehand as weak."], "members": [{"member": "H", "note": "At 0.0 Å the guest lies 2.3 Å off the site, at the side of the vacancy, whose own cost these energies include. At 5.5 Å the guest lies 1.5 Å off the site, at the side of the vacancy, whose own cost these energies include.", "rev-vdW-DF2": 1.99, "RPBE": 2.11, "BEEF-vdW": 2.24, "r²SCAN+rVV10": 2.22}, {"member": "B"}, {"member": "C", "note": "At 0.0 Å the guest lies 0.9 Å off the site, beside or over the vacancy, rather than in it. At 5.5 Å the guest lies 2.1 Å off the site, beside or over the vacancy, rather than in it. The state at 2.7 Å isn't the lowest that was found.", "rev-vdW-DF2": 3.05, "RPBE": 3.38, "BEEF-vdW": 3.34, "r²SCAN+rVV10": 3.44}, {"member": "N", "note": "At 0.0 Å the guest lies 1.0 Å off the site, beside or over the vacancy, rather than in it. At 5.5 Å the guest lies 2.2 Å off the site, beside or over the vacancy, rather than in it. The state at 2.7 Å isn't the lowest that was found. A structure with one of the film's atoms moved by over 1.5 Å lies 0.65 eV lower, in rev-vdW-DF2 on the structures' mesh, and such structures weren't sought for themselves."}, {"member": "O", "note": "At 0.0 Å the guest lies 1.4 Å off the site, beside or over the vacancy, rather than in it. At 5.5 Å the guest lies 2.2 Å off the site, beside or over the vacancy, rather than in it."}, {"member": "F", "note": "At 0.0 Å the guest lies 2.4 Å off the site, beside or over the vacancy, rather than in it. At 5.5 Å the guest lies 1.2 Å off the site, beside or over the vacancy, rather than in it.", "rev-vdW-DF2": 1.57, "RPBE": 2.03, "BEEF-vdW": 1.83, "r²SCAN+rVV10": 1.75}, {"member": "Mg", "rev-vdW-DF2": 1.36, "RPBE": 1.33, "BEEF-vdW": 1.37, "r²SCAN+rVV10": 1.49}, {"member": "Si"}, {"member": "P"}, {"member": "S", "rev-vdW-DF2": 0.09}, {"member": "Cl", "note": "At 0.0 Å the guest lies 2.2 Å off the site, beside or over the vacancy, rather than in it.", "rev-vdW-DF2": 2.18, "RPBE": 2.87, "BEEF-vdW": 2.62, "r²SCAN+rVV10": 2.67}, {"member": "Sc", "rev-vdW-DF2": 1.52, "RPBE": 1.57, "BEEF-vdW": 1.56, "r²SCAN+rVV10": 1.77}, {"member": "Ti"}, {"member": "Ni"}, {"member": "Cu"}, {"member": "Zn"}, {"member": "Ga", "rev-vdW-DF2": -1.65, "RPBE": -1.25, "BEEF-vdW": -1.43, "r²SCAN+rVV10": -1.75}, {"member": "Ge", "r²SCAN+rVV10": -0.3}, {"member": "As", "rev-vdW-DF2": -1.13, "RPBE": -0.5, "BEEF-vdW": -0.85, "r²SCAN+rVV10": -0.99}, {"member": "Br", "rev-vdW-DF2": 2.35, "RPBE": 3.11, "BEEF-vdW": 2.82, "r²SCAN+rVV10": 2.8}, {"member": "Mo"}, {"member": "Ru", "RPBE": -0.2}, {"member": "Rh", "RPBE": -0.6}, {"member": "Pd", "BEEF-vdW": -0.2, "r²SCAN+rVV10": -0.2}, {"member": "Ag"}, {"member": "In", "rev-vdW-DF2": -1.51, "RPBE": -0.99, "BEEF-vdW": -1.22, "r²SCAN+rVV10": -1.53}, {"member": "Sn"}, {"member": "Sb", "rev-vdW-DF2": -1.2, "RPBE": -0.62, "BEEF-vdW": -0.93, "r²SCAN+rVV10": -1.18}, {"member": "I", "rev-vdW-DF2": 2.16, "RPBE": 2.98, "BEEF-vdW": 2.64, "r²SCAN+rVV10": 2.47}, {"member": "Hf", "rev-vdW-DF2": 1.37, "RPBE": 1.38, "BEEF-vdW": 1.43, "r²SCAN+rVV10": 1.6}, {"member": "Ta", "rev-vdW-DF2": 1.04, "RPBE": 1.01, "BEEF-vdW": 1.08, "r²SCAN+rVV10": 1.22}, {"member": "W"}, {"member": "Ir", "rev-vdW-DF2": -1.0, "RPBE": -0.98, "r²SCAN+rVV10": -1.02}, {"member": "Pt", "rev-vdW-DF2": -1.2, "RPBE": -1.16, "BEEF-vdW": -1.04}]}, {"quantity": "the energy at the outer site over that at the inner, in eV", "methods_and_checks": ["Plane-wave PAW DFT in VASP 6.6.1, with its usual datasets at 450 eV. rev-vdW-DF2 made the structures, from the proposals of the learned potential PET-MAD. RPBE, BEEF-vdW and r²SCAN+rVV10 are single points on those, with all lengths scaled to each one's own lattice. The face is an ideal one, in a small cell with no other defect, and energies are electronic unless they say otherwise. The outer site is that element's outermost, and the inner one the deepest that was calculated on the same sublattice, each with its depth under the face's outermost atoms. B, C, N, O, P, S, the halogens, Ga, As, In and Sb are counted from their hydrides less H2, H from H2, Mn from its free atom, and the rest from their solids. Our check against measurements, mostly quoted ones, had only lone atoms in pure metals, with no halogen and only two on a lattice site. It added the interstitials' zero-point energies. For the deepest H's energy against the enthalpy of solution in the bulk, in 14 cases (H), rev-vdW-DF2 was off by a mean 0.11 eV (24% of their mean size), and by 21% in the changes between them, which met our mark. The first figure is 42% in RPBE, 52% in BEEF-vdW and 23% in r²SCAN+rVV10. For the face's state against the deepest, beside the enthalpy of segregation, in 15 cases (C, S, Si and H), rev-vdW-DF2 was off by a mean 0.29 eV (23% of their mean size), and by 56% in the changes between them, which missed our mark. The first figure is 25% in RPBE, 25% in BEEF-vdW and 30% in r²SCAN+rVV10. Those on a lattice site were off by 0.70 eV (50%) and 0.75 eV (79%), against measurements that we had marked beforehand as weak."], "members": [{"member": "H", "note": "At 0.0 Å the guest lies 2.3 Å off the site, at the side of the vacancy, whose own cost these energies include. At 5.5 Å the guest lies 1.5 Å off the site, at the side of the vacancy, whose own cost these energies include.", "rev-vdW-DF2": -1.3, "RPBE": -1.33, "BEEF-vdW": -1.45, "r²SCAN+rVV10": -1.46}, {"member": "B", "RPBE": -0.66, "BEEF-vdW": -0.64, "r²SCAN+rVV10": -0.64}, {"member": "C", "note": "At 0.0 Å the guest lies 0.9 Å off the site, beside or over the vacancy, rather than in it. At 5.5 Å the guest lies 2.1 Å off the site, beside or over the vacancy, rather than in it. The state at 2.7 Å isn't the lowest that was found.", "r²SCAN+rVV10": -0.9}, {"member": "N", "note": "At 0.0 Å the guest lies 1.0 Å off the site, beside or over the vacancy, rather than in it. At 5.5 Å the guest lies 2.2 Å off the site, beside or over the vacancy, rather than in it. The state at 2.7 Å isn't the lowest that was found. A structure with one of the film's atoms moved by over 1.5 Å lies 0.65 eV lower, in rev-vdW-DF2 on the structures' mesh, and such structures weren't sought for themselves.", "rev-vdW-DF2": -0.37, "BEEF-vdW": -0.54, "r²SCAN+rVV10": -0.42}, {"member": "O", "note": "At 0.0 Å the guest lies 1.4 Å off the site, beside or over the vacancy, rather than in it. At 5.5 Å the guest lies 2.2 Å off the site, beside or over the vacancy, rather than in it.", "rev-vdW-DF2": -0.75, "RPBE": -1.02, "BEEF-vdW": -1.08, "r²SCAN+rVV10": -0.88}, {"member": "F", "note": "At 0.0 Å the guest lies 2.4 Å off the site, beside or over the vacancy, rather than in it. At 5.5 Å the guest lies 1.2 Å off the site, beside or over the vacancy, rather than in it.", "rev-vdW-DF2": -2.03, "RPBE": -2.17, "BEEF-vdW": -2.25, "r²SCAN+rVV10": -2.19}, {"member": "Mg", "rev-vdW-DF2": -1.16, "RPBE": -1.12, "BEEF-vdW": -1.17, "r²SCAN+rVV10": -1.25}, {"member": "Si", "rev-vdW-DF2": -0.01, "BEEF-vdW": -0.08, "r²SCAN+rVV10": -0.08}, {"member": "P"}, {"member": "S", "rev-vdW-DF2": -1.64, "RPBE": -1.88, "BEEF-vdW": -1.86, "r²SCAN+rVV10": -1.86}, {"member": "Cl", "note": "At 0.0 Å the guest lies 2.2 Å off the site, beside or over the vacancy, rather than in it.", "rev-vdW-DF2": -2.65, "RPBE": -2.9, "BEEF-vdW": -2.93, "r²SCAN+rVV10": -3.02}, {"member": "Sc", "rev-vdW-DF2": -1.26, "RPBE": -1.37, "BEEF-vdW": -1.37, "r²SCAN+rVV10": -1.52}, {"member": "Ti", "rev-vdW-DF2": 0.1, "RPBE": -0.01, "BEEF-vdW": -0.01, "r²SCAN+rVV10": -0.01}, {"member": "Ni", "rev-vdW-DF2": 0.0, "RPBE": -0.08, "BEEF-vdW": -0.11, "r²SCAN+rVV10": -0.01}, {"member": "Cu", "rev-vdW-DF2": -0.08, "r²SCAN+rVV10": -0.07}, {"member": "Zn"}, {"member": "Ga", "rev-vdW-DF2": -0.1, "RPBE": -0.19, "r²SCAN+rVV10": -0.08}, {"member": "Ge", "rev-vdW-DF2": -0.31, "RPBE": -0.42, "r²SCAN+rVV10": -0.34}, {"member": "As", "rev-vdW-DF2": -0.81, "RPBE": -0.99, "BEEF-vdW": -0.98, "r²SCAN+rVV10": -0.93}, {"member": "Br", "rev-vdW-DF2": -2.8, "RPBE": -3.03, "BEEF-vdW": -3.08, "r²SCAN+rVV10": -3.13}, {"member": "Mo", "rev-vdW-DF2": 0.85, "BEEF-vdW": 0.7, "r²SCAN+rVV10": 0.79}, {"member": "Ru", "r²SCAN+rVV10": 0.48}, {"member": "Rh", "RPBE": -0.02, "BEEF-vdW": -0.05, "r²SCAN+rVV10": 0.08}, {"member": "Pd", "RPBE": -0.31, "r²SCAN+rVV10": -0.2}, {"member": "Ag", "rev-vdW-DF2": -0.46, "BEEF-vdW": -0.75}, {"member": "In", "RPBE": -0.81}, {"member": "Sn", "rev-vdW-DF2": -0.72, "RPBE": -0.84, "r²SCAN+rVV10": -0.75}, {"member": "Sb", "rev-vdW-DF2": -1.12, "RPBE": -1.26, "BEEF-vdW": -1.27, "r²SCAN+rVV10": -1.21}, {"member": "I", "rev-vdW-DF2": -3.01, "RPBE": -3.26, "BEEF-vdW": -3.27, "r²SCAN+rVV10": -3.24}, {"member": "Hf", "rev-vdW-DF2": -0.24, "r²SCAN+rVV10": -0.37}, {"member": "Ta", "rev-vdW-DF2": 0.75, "RPBE": 0.61, "BEEF-vdW": 0.64}, {"member": "W", "rev-vdW-DF2": 1.14, "RPBE": 1.0, "BEEF-vdW": 1.03, "r²SCAN+rVV10": 1.13}, {"member": "Ir", "rev-vdW-DF2": 0.5}, {"member": "Pt", "RPBE": -0.05, "BEEF-vdW": -0.1, "r²SCAN+rVV10": 0.1}]}]}